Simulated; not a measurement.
{"property": "capture of carriers at a defect's level", "host": "α-quartz SiO₂", "formula": "SiO2", "space_group": "P3_221", "defect": "P on a site of Si next to a vacancy of O", "symbol": "P_Si–v_O", "level": "(+3/+2)", "method": "Every value is calculated by DFT, and not measured, in our plane-wave PAW DFT code. Each is under its method's name: the screened hybrid HSE06; DD-r²SCAN, which is r²SCAN with a share of 1/ε∞ = 0.417 of unscreened exact exchange; the middle-range hybrid HISS; or plain r²SCAN, whose gap is too narrow. The cell has 144 sites, on r²SCAN's lattice, with one mean-value k-point and smooth cutoffs centred on 510 eV (HSE06 and HISS) and 540 eV (DD-r²SCAN and r²SCAN). Each charge's start came from a search of many sites, shapes and spins in r²SCAN and HSE06, on an earlier build. HSE06 relaxed those starts. To find two states that a downhill path joins, one charge's structure is then given the other charge and relaxed. Each method relaxed both states at those spins, and followed each along the line through the minima, with closed shells kept unpolarised. Lower electronic states were searched for at both minima's structures, and not at the other points. The points take a looser SCF tolerance than the default, which moved a test's energy by under 0.2 meV. Where the carrier leaves its orbital on the defect, the difference of the two curves is extended as a straight line. Levels have Kumagai and Oba's correction (Phys. Rev. B 89, 195205), and count from that method's own band edges. The ions beyond the cell are added, as a second vibration that a point charge displaces, to the relaxation energies, Huang–Rhys factors, light, barriers and cross-sections. Cross-sections follow Alkauskas, Yan and Van de Walle (Phys. Rev. B 90, 075202), on each method's anharmonic curves. All take HSE06's electron–phonon coupling with the bands within 26 meV of the edge, uncorrected for the cell's charge, and a point charge's Sommerfeld factor at HSE06's harmonic mean mass. That analysis is by our own code. There is no spin–orbit coupling, dispersion term, vibrational entropy or narrowing of the gap by vibrations.", "lab_check": {"result": "This kind missed most of the marks that were set before it was compared with measurements. Only its levels passed. The figures are HSE06's, mostly for Si, Ge and GaN, and no gate oxide or silicon nitride was checked.", "levels": "Passed in HSE06 and DD-r²SCAN, and missed in the other two. 55 of 57 were found, and missed by 0.13 eV on average (10% of the gap), and by up to 0.67. DD-r²SCAN's missed by 0.13, HISS's by 0.18 and r²SCAN's by 0.28. Differences within a host missed by 0.14 eV, which is 90% of their mean size, though those over 0.2 eV had the right sign in 93% of pairs. The only three in oxides (Ga₂O₃ and ZnO) were all about 0.4 eV too shallow (34 to 71% of their depth). HSE06's gaps of GaN and AlN are 8% too narrow, and the other hybrids' 5 to 16% too wide. Oxides' gaps may be further off.", "relaxation_energies": "Missed. 20 were too large by 0.17 eV on average (53% of the measured mean), as an offset and not a factor, and the other hybrids' were larger still. In GaN about 0.07 eV of that comes from how the measured ones are defined. Changes within a host were good to 28%, and those over 0.1 eV had the right sign in 96% of pairs. Ten phonon energies were 37% too low, largely as they leave out the ions beyond the cell.", "light": "Missed. All 16 energies were too low, by 0.45 eV on average (17%; DD-r²SCAN's missed by 12% and HISS's by 11%) and by up to 1.3 in ZnO, though changes over 0.2 eV within a host all had the right sign. Ten widths in GaN were within 11% on average, but their order was unreliable.", "cross_sections": "Missed badly. 30 of 44 got a value. The 16 that release under three times their relaxation energy were off by a median factor of 10, and by up to 10⁵. The other 14 were off by a median factor of about 6,000, and by up to 10¹⁰ or more, nearly all too low, as were all 7 at attractive centres.", "barriers": "Missed. The cross-sections' own had a value for only 11, which missed by 0.02 eV on average, or as much as their size. Of the 16 classical barriers on the curves, 8 were under 0.1 eV, and the rest were 0.12 to 2.3 eV. So a high barrier or a small cross-section here doesn't show that the real capture is slow."}, "known_error": "A random sample, of 69 levels of 25 defects, was repeated in HSE06 in a cell about twice as large, at one k-point. In gaps over 2 eV the levels moved by 0.3% of the gap on average, the relaxation energies by 1.5% of their mean and the barriers by 5% of theirs. In narrower gaps those were 1.3%, 7% and 27%, the last mostly in a few cases. Cross-sections typically moved under twofold, but at worst by over 10⁵ (in Ge). By the later, fuller set of those repeats, about one in nine distances between the minima, and one in seven Huang–Rhys factors, moved by 10% or more. Searching 26 crossings in all coordinates changed their barriers by about 20% of their mean, and lowered 5 by over 0.1 eV. In a small cell, VASP's HSE06 repeated 172 sums of the two relaxation energies to 0.3% of their mean in the wider gaps, and to 0.5% in the narrower. In one more it ended in another electronic state, and was 55% higher. A barrier that rests on an extended curve is rough. Searching 61 defects again, with three times the random moves, found a lower state at 7 of their 183 stable charges (4%).", "definitions": "Q is the mass-weighted distance along the straight line from the higher charge's minimum (x = 0) to the lower's (x = 1). A charge's relaxation energy is its energy at the other's structure above its own minimum. Its phonon energy is from the cell's curvature along Q about that minimum, and its Huang–Rhys factor counts the phonons in its relaxation. A barrier on the curves is the least classical energy at which the two states meet, with the carrier at its band's edge. Tunnelling or a crossing off the line can make a real activation energy far lower, and a repulsive centre's field adds to it. Marcus's is (released − λ)²/4λ, for the mean relaxation energy λ, where the two are within twofold. A capture is inverted if it releases more than the final charge's relaxation energy. Light's energies are vertical ones, between the level and that band's edge. They're given where they lie in the gap and both charges keep the carrier on the defect, and don't show that it glows. A width is at half height, for a Gaussian. It takes one vibration along the line for all those in the cell, and so is narrower than they would give wherever soft and stiff ones both take part. A cross-section is for direct capture by many phonons alone, into one final structure, and is the coefficient over √(3kT/m), with the density-of-states mass. It leaves out capture through excited or hydrogen-like states, other vibrations, Auger capture and light, so a real one can be far larger. The carrier is taken to be in its band, though many oxides trap holes by themselves. A host's atom between the sites, with an empty site beside it, has sometimes just swung aside by about 1 Å, with its bonds whole. A small v is a vacancy.", "notes_with_values_in_HSE06_unless_they_name_another_method": ["Some of these results are doubtful; see the notes after them."], "band_gap_eV": {"HSE06": 7.82, "DD-r²SCAN": 10.58, "HISS": 8.97, "r²SCAN": 6.61}, "level_above_valence_band_eV": {"HSE06": 3.17, "DD-r²SCAN": 4.81, "HISS": 3.91, "r²SCAN": 2.25}, "distance_between_the_minima_u½Å": {"HSE06": 3.62, "DD-r²SCAN": 3.38, "HISS": 3.45, "r²SCAN": 3.74}, "longest_move_of_an_atom_Å": {"HSE06": 0.42, "DD-r²SCAN": 0.38, "HISS": 0.41, "r²SCAN": 0.41}, "part_of_each_relaxation_energy_from_ions_beyond_the_cell_eV": 0.33, "states": [{"charge": 3, "net_spin_μB": 0, "structure_in_HSE06": "One P lies between the sites, with 4 O at 1.50 to 1.67 Å. A 2-fold site of O is empty, 3.06 Å from the P. A 4-fold site of Si is empty, 1.45 Å from the P. The two empty sites are 1.62 Å apart.", "relaxation_energy_eV": {"HSE06": 2.03, "DD-r²SCAN": 2.17, "HISS": 2.17, "r²SCAN": 1.94}, "phonon_energy_meV": {"HSE06": 35, "DD-r²SCAN": 37, "HISS": 37, "r²SCAN": 34}, "Huang_Rhys_factor": {"HSE06": 51.0, "DD-r²SCAN": 52.0, "HISS": 52.0, "r²SCAN": 50.0}}, {"charge": 2, "net_spin_μB": 1, "structure_in_HSE06": "One Si lies between the sites, with 3 O at 1.61 to 1.64 Å. One P lies between the sites, with 4 O at 1.50 to 1.67 Å. A 2-fold site of O is empty, 2.67 Å from the Si and 3.04 Å from the P. A 4-fold site of Si is empty, 1.08 Å from the Si and 4.47 Å from the P. A 4-fold site of Si is empty, 4.04 Å from the Si and 1.43 Å from the P. Those two atoms are 5.41 Å apart.", "relaxation_energy_eV": {"HSE06": 2.38, "DD-r²SCAN": 2.66, "HISS": 2.65, "r²SCAN": 2.26}, "phonon_energy_meV": {"HSE06": 46, "DD-r²SCAN": 49, "HISS": 49, "r²SCAN": 44}, "Huang_Rhys_factor": {"HSE06": 47.0, "DD-r²SCAN": 50.0, "HISS": 50.0, "r²SCAN": 46.0}}], "electron_capture": {"reaction": "P_Si–v_O(+3) + e⁻ → P_Si–v_O(+2)", "centre": "attractive", "energy_released_eV": {"HSE06": 4.65, "DD-r²SCAN": 5.77, "HISS": 5.06, "r²SCAN": 4.36}, "barrier_on_the_curves_eV": {"HSE06": "not found, as the level stops moving", "DD-r²SCAN": "not found, as the level stops moving", "HISS": "not found, as the level stops moving", "r²SCAN": "not found, as the level stops moving"}, "Marcus's_barrier_eV": {"HSE06": 0.67, "DD-r²SCAN": 1.16, "HISS": 0.73, "r²SCAN": 0.61}, "emitted_light_eV": {"HSE06": 2.27, "DD-r²SCAN": 3.1, "HISS": 2.41, "r²SCAN": 2.1}, "absorbed_light_that_frees_the_carrier_eV": {"HSE06": 6.68, "DD-r²SCAN": 7.94, "HISS": 7.23, "r²SCAN": 6.3}, "no_cross_section": "The curves give none."}, "hole_capture": {"reaction": "P_Si–v_O(+2) + h⁺ → P_Si–v_O(+3)", "centre": "repulsive", "energy_released_eV": {"HSE06": 3.17, "DD-r²SCAN": 4.81, "HISS": 3.91, "r²SCAN": 2.25}, "barrier_on_the_curves_eV": {"r²SCAN": 0.02}, "Marcus's_barrier_eV": {"HSE06": 0.1, "DD-r²SCAN": 0.59, "HISS": 0.23, "r²SCAN": 0.0}, "emitted_light_eV": {"HSE06": 1.14, "DD-r²SCAN": 2.64, "HISS": 1.74, "r²SCAN": 0.31}, "its_width_at_0_K_eV": {"HSE06": 0.7, "DD-r²SCAN": 0.75, "HISS": 0.74}, "absorbed_light_that_frees_the_carrier_eV": {"HSE06": 5.56, "DD-r²SCAN": 7.48, "HISS": 6.56, "r²SCAN": 4.5}, "doubts_on_the_cross_section": "A point charge overstates the repulsion of so heavy or weakly screened a carrier.", "direct_multiphonon_cross_section_at_300_K_cm²": {"HSE06": "under 1e-24", "DD-r²SCAN": "under 1e-24", "HISS": "under 1e-24"}, "in_HSE06": {"coupling_eV_per_u½Å": 0.0082, "coupling_taken_at": "P_Si–v_O(+2)", "Sommerfeld_factor_at_300_K": 9.7e-17}}, "agreement_between_methods": {"the_level_lies": {"in the gap's lower half": "HSE06, DD-r²SCAN, HISS and r²SCAN"}, "the_electron's_capture_is": {"inverted": "HSE06, DD-r²SCAN, HISS and r²SCAN"}, "the_hole's_capture_is": {"inverted": "HSE06, DD-r²SCAN, HISS and r²SCAN"}, "range_of_λ_among_the_hybrids_as_percent_of_its_mean": 9}, "atoms_in_HSE06": {"orbital_that_takes_the_carrier": "By Löwdin's projections at x = 0.5 and one k-point, which can make like atoms differ, it has 63% on Si1 (mostly p), 8% on O7 (mostly p), 8% on O6 (mostly p) and 8% on O5 (mostly p), and 6% on the half of the atoms that is furthest from the defect.", "bonds_and_near_distances_that_change_most_Å_from_+3_to_+2": ["Si1–P1 5.073 → 5.408", "Si1–O7 1.548 → 1.629", "O6–Si1 1.559 → 1.635", "Si1–O5 1.534 → 1.608", "Si3–O6 1.671 → 1.621", "Si4–O7 1.658 → 1.611", "Si2–O5 1.647 → 1.602"], "shortest_distances_between_a_vacancy's_neighbours_Å": ["Si–P 5.07 → 5.41 (3.06 in the perfect crystal)"], "columns": "atom | place at x = 0, in Å from the defect's middle | move to x = 1, in Å | moments at x = 0 and 1, in μB | Bader charges likewise", "nearest_atoms": ["P1 | -0.88 0.67 -1.02 | 0.01 -0.01 0.01 | 0.00 0.00 | 3.91 3.91", "O1 | -1.22 -0.79 -1.09 | 0.00 -0.01 0.02 | 0.00 0.00 | -1.61 -1.61", "O2 | -1.22 1.21 0.34 | 0.02 0.00 0.01 | 0.00 0.00 | -1.62 -1.62", "O3 | 0.57 0.85 -1.41 | 0.00 -0.01 -0.01 | 0.00 0.00 | -1.61 -1.61", "O4 | -1.76 1.54 -2.13 | 0.00 -0.01 0.02 | 0.00 0.00 | -1.64 -1.64", "Si1 | 1.56 -2.64 1.96 | -0.02 -0.36 0.22 | 0.00 0.59 | 3.28 2.55", "O5 | 0.27 -2.49 2.78 | -0.06 0.30 -0.17 | 0.00 0.07 | -1.66 -1.68", "O6 | 1.51 -3.15 0.48 | 0.04 0.01 0.06 | 0.00 0.07 | -1.64 -1.66", "O7 | 2.89 -2.16 2.57 | -0.06 0.02 0.06 | 0.00 0.08 | -1.65 -1.67", "Si2 | -1.16 -2.28 3.56 | 0.05 0.08 -0.05 | 0.00 0.01 | 3.36 3.35", "Si3 | 2.51 -4.32 -0.16 | -0.02 0.06 0.01 | 0.00 0.01 | 3.35 3.35", "Si4 | 4.03 -2.51 3.73 | -0.05 0.01 -0.01 | 0.00 0.02 | 3.35 3.35", "O8 | 3.30 -4.87 1.13 | 0.12 0.00 -0.12 | 0.00 0.02 | -1.67 -1.68"]}, "curves_in_HSE06": {"columns": "x | Q in u½Å | the cell's energy in eV above its own minimum, of P_Si–v_O(+3) | of P_Si–v_O(+2). Brackets mark a point that the curve leaves out, as one charge's electrons are changing their state there or before it, and a dash one that wasn't obtained.", "points": ["-1.02 | -3.69 | 2.580 | –", "-0.76 | -2.75 | 1.403 | –", "-0.52 | -1.87 | 0.622 | –", "-0.29 | -1.04 | 0.179 | (1.706)", "0.00 | 0.00 | 0.000 | (2.052)", "0.25 | 0.90 | 0.110 | 1.471", "0.50 | 1.81 | 0.416 | 0.734", "0.75 | 2.71 | 0.929 | 0.200", "1.00 | 3.62 | 1.701 | 0.000", "1.21 | 4.39 | 2.600 | 0.159", "1.41 | 5.11 | 3.646 | 0.600", "1.63 | 5.91 | 4.983 | 1.385", "1.88 | 6.79 | 6.635 | 2.566"]}, "host_crystal": {"primitive_cell_Å": ["4.9192 0.0000 0.0000", "-2.4596 4.2602 0.0000", "0.0000 0.0000 5.4160"], "supercell_matrix": [[-2, 1, 0], [-2, -3, 0], [2, 1, 2]], "nearest_image_Å": 13, "means_over_directions_in_r²SCAN": {"optical_permittivity": 2.4, "static_permittivity": 4.5, "mean_longitudinal_optical_phonon_meV": 124}, "masses_of_one_band_and_valley_in_HSE06": {"electron": {"density_of_states": 0.49, "harmonic_mean": 0.49}, "hole": {"density_of_states": 4.2, "harmonic_mean": 3.0}}}, "notes_on_the_results": {"notes_with_values_in_HSE06_unless_they_name_another_method": ["In P_Si–v_O(+3), P has left its site.", "This P_Si–v_O(+2) lies 2.16 eV above the lowest that was found at that charge, and so is metastable. The level between the two charges' lowest states is at 1.01 eV from the valence band's edge.", "In P_Si–v_O(+2), P has left its site.", "In the search for starts this pair at +3 lay above its separated parts at every Fermi level, so there it isn't bound, and would last only while they can't move.", "In HSE06, DD-r²SCAN, HISS and r²SCAN the charge correction of P_Si–v_O(+3) is large or fits poorly, so the level is less sure.", "In HSE06, DD-r²SCAN, HISS and r²SCAN the level stops moving along the line before it reaches the conduction band. An excited state, which an extended curve may follow, or other motions could still take it there, so this doesn't show that electrons are captured slowly.", "In HSE06, DD-r²SCAN, HISS and r²SCAN the carrier changes its orbital on the defect between the minima. The curves keep to one orbital, so barriers beyond that change are less sure.", "A level that involves a strongly relaxed state can depend on the cell. "]}, "run_times": ["HSE06 relaxation and search for lower electronic states in our DFT code, 4 runs (143 atoms): 17 to 23 s each on one H200.", "HSE06 in our DFT code: both charges' relaxations, the points of both curves, and the searches for lower electronic states (143 atoms): 94 s on one H200.", "HSE06 relaxation of the perfect supercell, and band edges in the primitive cell, in our DFT code (144 atoms): 15 s on one H200.", "HSE06 electron–phonon couplings with the band edges in our DFT code (143 atoms): 106 s on one H200.", "DD-r²SCAN in our DFT code: both charges' relaxations, the points of both curves, and the searches for lower electronic states (143 atoms): 143 s on one H200.", "DD-r²SCAN relaxation of the perfect supercell, and band edges in the primitive cell, in our DFT code (144 atoms): 14 s on one H200.", "HISS in our DFT code: both charges' relaxations, the points of both curves, and the searches for lower electronic states (143 atoms): 163 s on one H200.", "HISS relaxation of the perfect supercell, and band edges in the primitive cell, in our DFT code (144 atoms): 24 s on one H200.", "r²SCAN in our DFT code: both charges' relaxations, the points of both curves, and the searches for lower electronic states (143 atoms): 360 s on 32 vCPUs (AMD EPYC).", "r²SCAN relaxation of the perfect supercell, and band edges in the primitive cell, in our DFT code (144 atoms): 10 s on 32 vCPUs (AMD EPYC)."]}